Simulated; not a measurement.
{"formula": "BaNb2O6", "space_group": "Pbam", "property": "point defect", "of": {"defect": "O vacancy", "site": ["O", "4g", 0.0925, 0.3483, 0]}, "method": {"name": "DD-RSH-CAM supercell at one k-point, with the atoms held where r²SCAN left them after a search in PBEsol, and corrected for its size", "program": "VASP 6.6.1, with our DFT code for the band gap and the permittivities, and pydefect 0.10.1 for the correction", "known_error": "Seven anion vacancies' levels were 0.2 eV from measured ones on average."}, "notes": ["VASP then ran DD-RSH-CAM on three of the defect's structures and on the perfect cell, with the atoms held. Those are the states that were stable in r²SCAN or might become so, and the hybrid hasn't tested any other charge. The valence-band top is the perfect cell's highest level, moved by r²SCAN's step from its k-point to the true top, and the gap of 5.1 eV is DD-RSH-CAM's by our DFT code. DD-RSH-CAM's share of exact exchange falls from 100% at short range to 21% at long range, which is the inverse of the crystal's electronic permittivity, and is half way between at 0.3 Å. Where a band edge is made of d levels whose shell isn't full, DD-RSH-CAM's gap can be far too wide: by 1 to 3 eV in the monoxides from MnO to NiO (Liu et al., 2020, J. Phys.: Condens. Matter 32, 015502). In our tests it is 0.7 eV too wide in TiO₂, whose shell is empty, and in LiCoO₂, whose cobalt has no moment, it is 6.5 eV where HSE06 gives 4.2.", "The remaining notes are on the crystal's structure and ground state.", "A measured crystal that otherwise matches it is reported with a distortion to a lower symmetry, which the calculated one lacks.", "In a wide-gap oxide of Ti, V, Nb, Ta, Mo or W, the gap in r²SCAN is typically 0 to 15% below the measured edge of absorption, by our tests."], "caution": "Some of these results are doubtful; see the notes after them.", "structure": {"cell": {"a": 6.13, "b": 10.47, "c": 3.897}, "sites": [["Ba", "2a", 0, 0, 0], ["Nb", "4h", 0.0447, 0.3483, 0.5], ["O", "4g", 0.0925, 0.3483, 0], ["O", "4h", 0.1136, 0.8048, 0.5], ["O", "4h", 0.1955, 0.5397, 0.5]], "relaxed_in": "r²SCAN", "starting_structure": "a measured one from the Crystallography Open Database"}, "values": {"host_band_gap_eV": 5.13, "stable_charges": [2, 1, 0], "further_charges_may_be_stable": true, "transition_levels": [{"charges": "+2/+1", "above_valence_band_eV": 4.33, "below_conduction_band_eV": 0.8}, {"charges": "+1/0", "above_valence_band_eV": null, "below_conduction_band_eV": null}]}, "ground_state": {"method": "r²SCAN", "program": "our DFT code", "energy_above_hull_meV_per_atom": 0, "magnetic_order": "none"}, "notes_on_the_results": {"notes": ["Charges from +2 to 0 were calculated, in a supercell of 72 atoms whose images lie 9.9 Å apart. There, at one mean-value k-point, away from Γ, VASP relaxed nine defect structures with PBEsol, and then, with r²SCAN, the best at each charge that the defect held. A relaxation stops, often at its first step in the second functional, once it is predicted to gain under 4 meV more in the first or 8 meV in the second, and that gain is counted. One that runs out of steps may have up to 50 meV left. The size correction (after Kumagai and Oba) uses a static permittivity of 17 to over 200 by axis. Of three sites it is on the one that is lowest at a charge of +2, by 0.15 and 0.18 eV in PBEsol. Its other charges were started only there, and on another site its levels may differ.", "As the Fermi level rises through the gap, the defect's charge goes from +2 to +1, then 0. (+2/+1) lies 4.33 eV above the valence-band top and 0.80 eV below the conduction-band bottom. (+1/0) isn't settled: at a charge of 0, a further electron may well be held like the one before it, but this method can't show by how much. It isn't known whether the defect can turn negative.", "Counting from the valence-band top, the study from r²SCAN's energies, in HSE06's gap of 4.1 eV, has (+2/+1) at 3.52 eV; (+1/0) not settled. That puts (+2/+1) 0.56 eV below HSE06's conduction-band bottom. That study's energy at a charge of +1 isn't plain r²SCAN's, whose self-interaction tends to spread a carrier. The trapped electron's energy is taken from its orbital, as calculated in the same structure without that carrier. Not all of that study's levels are settled.", "At a charge of +2, its 2 nearest Nb (at first 1.97 Å away) move about 0.15 Å outwards. At a charge of +1, with one unpaired electron and 56% of the atoms' spin on one Nb, its 2 nearest Nb (at first 1.97 Å away) move about 0.1 Å outwards.", "At a charge of +2, DD-RSH-CAM leaves a force of 0.7 eV/Å, net of any in the perfect cell, on an atom, so that state might gain up to some tenths of an eV by relaxing. With self-interaction taken out, the study in r²SCAN traps an electron 0.56 eV from the conduction-band bottom, at a charge of +1. Methods can differ by half an eV or more on such a carrier, even on one structure.", "The remaining notes are on the crystal's structure and ground state.", "The crystal's relaxation began in space group P2_1/c with 18 atoms in the primitive cell, and ended within 0.03 Å of the higher symmetry of space group Pbam."]}, "run_times": {"this_property": ["Our DFT code, r²SCAN DFPT permittivity and Born charges with their ground state (18 atoms, 36 k-points, 36-point k-mesh for the density and further k-points of its own for the field's response): 19 s on 16 vCPUs (AMD EPYC).", "Our DFT code, RPA@r²SCAN dielectric matrix at one q-point with its ground state (18 atoms, 4 k-points, 1,043 empty bands, 150 eV screening cutoff): 29 s on 16 vCPUs (AMD EPYC).", "Our DFT code, DD-RSH-CAM single point (18 atoms, 30 k-points): 44 s on 16 vCPUs (AMD EPYC).", "Our DFT code, DD-RSH-CAM's screened stand-in single point with band energies (18 atoms, 30 k-points, bands at 3 k-points): 74 s on 16 vCPUs (AMD EPYC).", "Our DFT code, r²SCAN single point (18 atoms, 36 k-points): 12 s on 4 vCPUs (AMD EPYC).", "Our DFT code, r²SCAN single point (18 atoms, 150 k-points): 9 s on 16 vCPUs (AMD EPYC).", "Our DFT code, HSE06 single point with band energies (18 atoms, 30 k-points, bands at 3 k-points): 81 s on 16 vCPUs (Intel Xeon).", "Our DFT code, r²SCAN single point with band energies (18 atoms, 84 k-points, bands at 4 k-points): 15 s on 4 vCPUs (AMD EPYC).", "Our DFT code, r²SCAN DFPT Γ-point phonons, permittivity and Born charges with their ground state (18 atoms, 36 k-points, 36-point k-mesh for the density and further k-points of its own for the field's response): 37 s on 16 vCPUs (AMD EPYC).", "Our DFT code, r²SCAN DFPT Γ-point phonons with their ground state (18 atoms, 150 k-points): 2.1 min on 16 vCPUs (Intel Xeon).", "pydefect, finite-size charge corrections, 14 runs: 2 to 11 s each on 4 vCPUs, summing to 50 s.", "Its runs, timed or not, include those on the perfect crystal, and the semilocal search for the defect's structures."]}}